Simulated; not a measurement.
{"formula": "Ca2SiSe4", "space_group": "Pnma", "property": "point defect", "of": {"defect": "Co on Ca's site", "site": ["Ca", "4a", 0, 0, 0]}, "method": {"name": "r²SCAN+rVV10 supercell at one k-point, searched from several starting structures in PBEsol, corrected for its size, and set against HSE06's band edges", "program": "VASP 6.6.1, with our DFT code for the band edges and the permittivity, and pydefect 0.10.1 for the correction", "known_error": "Twenty-nine levels of Ti to Cu, nearly all in tetrahedral semiconductors, were 0.2 eV from measured ones on average, but both in gaps of over 3.5 eV were 0.8 too high; formation energies were 0.5 eV off for Schottky and Frenkel pairs, nearly all in halides, and a like calculation of neutral oxygen vacancies was 0.8 eV off."}, "notes": ["Charges from +3 to −1 were calculated, in a supercell of 56 atoms whose images lie 10.7 Å apart. There, at one mean-value k-point, away from Γ, VASP relaxed 27 defect structures with PBEsol, and then, with r²SCAN+rVV10, the best at each charge that the defect held. A relaxation stops, often at its first step in the second functional, once it is predicted to gain under 4 meV more in the first or 8 meV in the second, and that gain is counted. One that runs out of steps may have up to 50 meV left. The size correction (after Kumagai and Oba) uses a static permittivity of 7.8 to 8.6 by axis. Of two sites it is on the one that is lowest at a charge of +1, by 0.84 eV in PBEsol. Its other charges were started only there, and on another site its levels may differ.", "The remaining notes are on the crystal's structure and ground state.", "The gap in r²SCAN+rVV10 is typically 20 to 30% too narrow, by our tests."], "caution": "Some of these results are doubtful; see the notes after them.", "structure": {"cell": {"a": 14.038, "b": 8.527, "c": 6.521}, "sites": [["Ca", "4a", 0, 0, 0], ["Ca", "4c", 0.2275, 0.25, 0.4767], ["Si", "4c", 0.4074, 0.25, 0.9005], ["Se", "4c", 0.0586, 0.25, 0.7297], ["Se", "4c", 0.4085, 0.25, 0.2464], ["Se", "8d", 0.1702, 0.5399, 0.2606]], "relaxed_in": "r²SCAN+rVV10", "starting_structure": "a calculated one from the Materials Project"}, "values": {"host_band_gap_eV": 3.46, "stable_charges": [1, 0, -1], "transition_levels": [{"charges": "+1/0", "above_valence_band_eV": 0.62, "below_conduction_band_eV": 2.84}, {"charges": "0/-1", "above_valence_band_eV": 2.38, "below_conduction_band_eV": 1.07}], "formation_energy_with_fermi_level_at_valence_band_top_eV": {"+2": 0.27, "+1": 0.0, "0": 0.61, "-1": 3.0}, "formation_energy_with_fermi_level_in_mid_gap_eV": 0.61, "growth_for_these_energies": {"favours_the_defect": "most", "chemical_potentials_from_elements_at_0_K_eV": {"Co": -0.29, "Ca": -4.28}, "in_equilibrium_with": ["the phases into which the crystal would decompose, in its place", "solid CaSe from the Materials Project", "solid SiSe₂ (structure by analogy)", "solid CoSe₂ from the Materials Project", "solid CoSi from the Materials Project"]}, "unpaired_electrons": {"+1": null, "0": 3, "-1": 2}, "capture_of_a_carrier": {"charge_before": -1, "captures": "hole", "zero_phonon_line_eV": 2.38, "relaxation_energy_eV": 0.23, "mean_phonon_energy_meV": 35, "huang_rhys_factor": 6.6, "classical_barrier_to_nonradiative_capture_eV": 5.1, "emission_peak_if_radiative_eV": 2.16, "emission_width_at_300_K_eV": 0.27}}, "ground_state": {"method": "r²SCAN+rVV10", "program": "our DFT code", "energy_above_hull_meV_per_atom": 8, "magnetic_order": "none"}, "notes_on_the_results": {"notes": ["Aligned by the mean electrostatic potential, HSE06's valence-band top lies 0.34 eV below r²SCAN+rVV10's, and its conduction-band bottom 0.28 eV above r²SCAN+rVV10's, whose gap is 2.84 eV with the supercell's settings. Unless it is said below, a deep level stays put while those edges move, so its depth changes by that edge's shift.", "At a charge of +1, with two unpaired electrons and 87% of the atoms' spin on one Co, it has 6 Se at 2.46 to 2.86 Å, where Ca had 6 Se at 2.89 to 2.99 Å. At a charge of 0, with three unpaired electrons and 90% of the atoms' spin on one Co, it has 6 Se at 2.60 to 2.81 Å, where Ca had 6 Se at 2.89 to 2.99 Å. At a charge of −1, with two unpaired electrons and 95% of the atoms' spin on one Co, it has 6 Se at 2.59 to 2.83 Å, where Ca had 6 Se at 2.89 to 2.99 Å.", "These energies put the crystal 8 meV per atom above its competing phases of other formulas, which is within the functional's error, so it is taken as level with them, which narrows the chemical potentials' range or fixes them.", "At a charge of −1 the defect can capture a hole from the valence-band top, which frees 2.38 eV. The atoms then move, by 1.3 amu^½ Å in mass-weighted distance, and give 0.23 eV to phonons, so the emission peaks at 2.16 eV. Of that relaxation, 0.15 eV is the correction for the cell's size, mostly for the ions' polarisation beyond it. The motion and its forces are only those within the cell. By the forces that set off that motion, the phonons' mean energy is 35 meV, and so the Huang–Rhys factor is 6.6. That makes the band 0.21 eV wide at half its height in the cold, and 0.27 eV at 300 K. The two states' parabolas cross 5.1 eV up, which is the classical barrier to capture without light. Any error in HSE06's gap passes into these energies. Stiff modes rule the phonons' mean energy, so the Huang–Rhys factor is a lower bound. This isn't the light of a transition within Co's own d or f shells, which wasn't calculated. In our tests in GaN, this method's emission peaks were 0.15 to 0.9 eV too low.", "Where Co has a partly filled d or f shell, its levels are less sure, since r²SCAN misplaces such a shell. The spin isn't settled, since with no unpaired electrons the charge of +1 lies only about 0.09 eV higher than with two.", "With the Fermi level less than 0.46 eV below the conduction-band bottom its energy is below zero, so it would form until it had pushed the Fermi level back.", "Only the nearest neighbours are listed, so longer bonds may be left out. HSE06 often makes so wide a gap too narrow, by a few tenths of an eV or, in the widest, by over 2 eV, so levels may lie further from one edge or both than is given, and one just inside the true gap may be missed. The edges' error also passes into the formation energies of charged states, and of those with a shallow or localised carrier.", "The remaining notes are on the crystal's structure and ground state.", "Learned potentials relaxed some other structures of this formula and put them higher, and DFT didn't calculate them, so one may still be lower."]}, "run_times": {"this_property": ["Our DFT code, r²SCAN single point (28 atoms, 12 k-points): 21 s on 4 vCPUs (AMD EPYC).", "Our DFT code, r²SCAN single point (28 atoms, 48 k-points): 18 s on 16 vCPUs (AMD EPYC).", "Our DFT code, r²SCAN single point with band energies, 3 runs (28 atoms, 12 k-points): from 12 s (bands at 12 k-points) to 42 s (bands at 80 k-points) on 16 vCPUs (AMD EPYC), summing to 78 s.", "Our DFT code, HSE06 single point with band energies (28 atoms, 18 k-points, bands at 3 k-points): 4.7 min on 32 vCPUs (AMD EPYC).", "Our DFT code, r²SCAN single point with band energies (28 atoms, 30 k-points, bands at 4 k-points): 15 s on 16 vCPUs (AMD EPYC).", "Our DFT code, r²SCAN DFPT Γ-point phonons, permittivity and Born charges with their ground state (28 atoms, 24 k-points, further k-points of its own for the field's response): 3.1 min on 16 vCPUs (AMD EPYC).", "pydefect, finite-size charge corrections, 29 runs: 2 to 3 s each on 4 vCPUs (AMD EPYC), summing to 84 s.", "Its runs, timed or not, include those on the perfect crystal, and any on an element, but not those behind its hull of competing phases."]}}